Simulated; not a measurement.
{"series": "Ir(C2H4)* → Ir* + C2H4* on Ir(111)", "what_changes": "the layer that covers the face", "about": "These values are gathered from the members' own records, and the series may have further members that aren't given here. A pair of members is compared in the methods that have both. The methods disagree on it if two put it in opposite orders, each by more than any stated margin, and it's otherwise too close to tell if one is within that margin. Signs are counted likewise. A percentage is null where the mean size is within the margin. Agreement between methods doesn't show that they're right.", "quantities": [{"quantity": "the top above the reactants, in eV", "methods_and_checks": ["Plane-wave PAW DFT. rev-vdW-DF2 made the structures and vibrations, from starts that learned potentials proposed, and r²SCAN+rVV10, optB88-vdW and RPBE are single points on those structures. optB88-vdW is close kin to rev-vdW-DF2, so their agreement shows little. RPBE has no dispersion, so it binds large fragments too weakly, to the slab and to each other. A star marks what is adsorbed. Energies are electronic, with no zero-point energy unless they say so. PET-MAD ran with D3 dispersion. A covered cell keeps its whole layer, and no barrier to getting through that is counted. Against 15 barriers of small molecules on Ru, Rh, Ir and NiAl, derived from measurements (three are those of functionals that match molecular beams, one of them RPBE), the mean absolute error was 0.41 eV (46% of the mean size) in rev-vdW-DF2, 0.50 (55%) in r²SCAN+rVV10, 0.35 (39%) in optB88-vdW and 0.16 (18%) in RPBE. On average rev-vdW-DF2 put the 7 from the gas 0.56 eV (77%) too low, the 5 splittings on the surface 0.29 eV (31%) too low and the 3 recombinations 0.28 eV (22%) too high. In rev-vdW-DF2, 29 differences between them of over 0.2 eV (0.87 on average) were 58% off, and 86% had the right sign. So rev-vdW-DF2 missed our pass mark (0.2 eV and 25%, with differences under 50% off and 85% right in sign). RPBE met it. Trends between faces are barely tested. No measured case had a halogen, a precursor or a large ligand, or was on Mo or a silicide. That check is of clean faces. Among spectators only two values were checked, water's binding among O on Ru and CO's barrier to burning among O on Rh (with 0.44 of a layer, against the measured 0.5), and the mean absolute error was 0.18 eV (20% of the mean size) in rev-vdW-DF2, 0.33 (37%) in r²SCAN+rVV10, 0.18 (21%) in optB88-vdW and 0.27 (30%) in RPBE. These are too few for a pass."], "members": [{"member": "none", "rev-vdW-DF2": 1.09, "r²SCAN+rVV10": 1.11, "optB88-vdW": 1.12, "RPBE": 1.48}, {"member": "CO*, 4 in the cell, or 3.9 a nm²", "note": "Its own record lists doubts.", "rev-vdW-DF2": 1.38, "r²SCAN+rVV10": 1.42, "optB88-vdW": 1.36, "RPBE": 1.78}, {"member": "I*, 4 in the cell, or 3.9 a nm²", "note": "Its own record lists doubts.", "rev-vdW-DF2": 1.24, "r²SCAN+rVV10": 1.29, "optB88-vdW": 1.25, "RPBE": 1.55}, {"member": "N*, 6 in the cell, or 5.8 a nm²", "note": "On the lowest proposed path DFT couldn't converge this step's saddle, so the barrier is only an estimate, which may be too high or too low. Its own record lists doubts.", "rev-vdW-DF2": 2.08, "r²SCAN+rVV10": 2.17, "optB88-vdW": 1.94, "RPBE": 2.33}, {"member": "Zn*, 10 in the cell, or 9.7 a nm²", "note": "On the lowest proposed path DFT couldn't converge this step's saddle, so the barrier is only an estimate, which may be too high or too low. Its own record lists doubts.", "rev-vdW-DF2": 1.66, "r²SCAN+rVV10": 1.82, "optB88-vdW": 1.56, "RPBE": 1.63}], "agreement": {"margin": 0.05, "all methods but RPBE": {"on_each_member's_sign": {"agree": 5, "disagree": 0}, "on_each_pair's_order": {"agree": 10, "disagree": 0}}, "all methods": {"on_each_member's_sign": {"agree": 5, "disagree": 0}, "on_each_pair's_order": {"agree": 9, "disagree": 1}}, "r²SCAN+rVV10 against rev-vdW-DF2": {"on_each_member's_sign": {"agree": 5, "disagree": 0}, "on_each_pair's_order": {"agree": 10, "disagree": 0}, "mean_difference": 0.072, "mean_absolute_difference_as_percent_of_the_mean_size": 4.8, "mean_absolute_difference_in_changes_between_members_as_percent_of_their_mean_size": 13.8}, "optB88-vdW against rev-vdW-DF2": {"on_each_member's_sign": {"agree": 5, "disagree": 0}, "on_each_pair's_order": {"agree": 10, "disagree": 0}, "mean_difference": -0.044, "mean_absolute_difference_as_percent_of_the_mean_size": 4.0, "mean_absolute_difference_in_changes_between_members_as_percent_of_their_mean_size": 18.8}, "RPBE against rev-vdW-DF2": {"on_each_member's_sign": {"agree": 5, "disagree": 0}, "on_each_pair's_order": {"agree": 9, "disagree": 1}, "mean_difference": 0.264, "mean_absolute_difference_as_percent_of_the_mean_size": 18.5, "mean_absolute_difference_in_changes_between_members_as_percent_of_their_mean_size": 41.7}}}]}